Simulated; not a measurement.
{"formula": "Ti2InGa", "space_group": "P4/mmm", "property": "relaxed structure and formation energy", "method": {"name": "r²SCAN", "program": "dft", "known_error": "On alloys and other crystals with few anions or none in our tests, it missed measured formation enthalpies by 0.05 eV per atom and volumes by 1.5% on average. Its competing phases and elements may have used any of our builds. Put on one zero, their energies agreed within 0.13 meV per atom in nine of ten, but about one magnetic run in fifty ended in another state."}, "notes": ["A learned potential took the relaxation's first steps, and DFT finished it. No distortion of lower symmetry was looked for, except any that an order of spins or orbitals brings, so the crystal may be unstable against one.", "The hull is built from a list of measured and predicted phases of these elements, in the same method. Most of those were relaxed by a learned potential and then loosely by DFT, which in a few left the potential's cell as it was.", "In our tests the cohesive energies of 22 transition metals missed by 0.4 eV per atom on average, and a compound carries its elements' errors in proportion.", "The states at the Fermi level are averaged over about 0.1 eV.", "The formation energy is relative to ω-Ti (lower in r²SCAN than its usual form), tetragonal In and α-Ga.", "Our list of phases has no other structure of this formula, so none was compared."], "structure": {"cell": {"a": 2.898, "c": 8.186}, "sites": [["Ti", "2g", 0, 0, 0.2737], ["In", "1c", 0.5, 0.5, 0], ["Ga", "1d", 0.5, 0.5, 0.5]], "relaxed_in": "r²SCAN", "before_relaxation": {"source": "a calculated one from the Open Quantum Materials Database", "space_group": "P4/mmm", "cell": {"a": 2.908, "c": 8.206}, "sites": [["Ti", "2g", 0, 0, 0.2742], ["In", "1c", 0.5, 0.5, 0], ["Ga", "1d", 0.5, 0.5, 0.5]]}}, "values": {"formation_energy_eV_per_atom": -0.395, "energy_above_hull_meV_per_atom": 24, "cohesive_energy_eV_per_atom": 4.05, "band_gap_eV": 0.0, "states_at_fermi_level_per_eV_per_atom": 0.62, "unenhanced_sommerfeld_coefficient_mJ_per_K2_per_mol_of_atoms": 1.47, "density_g_per_cm3": 6.77, "volume_Å3_per_atom": 17.18, "magnetic_order": "none", "list_of_orders": [{"order": "spins opposed in none of the Ti–Ti pairs at 2.90 Å and all at 3.70 Å (0.2 μB on Ti)", "energy_meV_per_magnetic_atom": -3.4}, {"order": "spins opposed in all of the Ti–Ti pairs at 2.90 Å and all at 3.70 Å (0.3 μB on Ti)", "energy_meV_per_magnetic_atom": -2.7}, {"order": "no moments", "energy_meV_per_magnetic_atom": 0}], "dimensions_of_bonding": 3, "is_polar": false, "nearest_neighbours_Å": {"Ti–Ga": 2.76, "In–In": 2.9}, "neighbours": {"Ti": "4 Ga at 2.76 Å, 4 Ti at 2.90 Å and 4 In at 3.04 Å [cuboctahedron]", "In": "4 In at 2.90 Å and 8 Ti at 3.04 Å [cuboctahedron]", "Ga": "8 Ti at 2.76 Å and 4 Ga at 2.90 Å [cuboctahedron]"}, "lowest_mixture_of_other_formulas": [{"formula": "Ti5Ga3", "space_group": "I4/mcm", "share_of_atoms": 0.6, "formation_energy_eV_per_atom": -0.507, "structure_is_from": "the Materials Project"}, {"formula": "Ti2In5", "space_group": "P4/mbm", "share_of_atoms": 0.35, "formation_energy_eV_per_atom": -0.251, "structure_is_from": "the Materials Project"}, {"formula": "TiGa", "space_group": "P4/mmm", "share_of_atoms": 0.05, "formation_energy_eV_per_atom": -0.527, "structure_is_from": "the Materials Project"}], "energy_above_that_mixture_meV_per_atom": 24}, "notes_on_the_results": {"notes": ["The relaxed crystal is itself among the listed phases, one from OQMD.", "This is the lowest state found from 14 collinear starts. The list's distances and energies, per Ti, are from rougher runs with fewer k-points, on the structure relaxed from parallel spins. With the two compared states relaxed and with the full k-points, the lowest of them loses its moments."]}, "run_times": {"relaxation_and_ground_state": ["The learned potential PET-MAD, first guess at the structure, which DFT may not use (4 atoms): 9 s on 4 vCPUs (Intel Xeon).", "r²SCAN single point, 18 runs: from 5 s (4 atoms, 432 k-points, light settings) to 17 s (8 atoms, 288 k-points, spin-polarised, light settings) on 4 vCPUs (AMD EPYC), summing to 3.0 min.", "r²SCAN relaxation (4 atoms, 588 k-points, 5 steps): 10 s on 4 vCPUs (AMD EPYC).", "r²SCAN relaxation, 3 runs (4 atoms, 3,072 k-points, 4 steps): from 12 s to 25 s (spin-polarised) on 16 vCPUs (AMD EPYC), summing to 58 s.", "r²SCAN single point with band energies (4 atoms, 726 k-points, bands at 288 k-points): 8 s on 4 vCPUs (AMD EPYC).", "Together these used 29 vCPU-minutes."]}}